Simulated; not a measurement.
{"formula": "Ce4ReBr5", "space_group": "C2/m", "property": "electric field gradients and quadrupole couplings", "method": {"name": "r²SCAN+U (U = 1 eV on Ce)", "program": "dft", "known_error": "In our tests on 74 crystals, none a known magnet or with a U, 83 quadrupole couplings lay typically 10% from the measured ones, but small ones can be far off, and in four salts with nearly degenerate d orbitals Fe's Mössbauer splittings were mostly 1.6 to 3 times too large."}, "notes": ["The gradients are for atoms at rest. Vzz is the tensor's principal value of largest size. A coupling is the size of eQVzz/h, for the isotope's tabulated quadrupole moment Q (Stone, IAEA, INDC(NDS)-0833, 2021). A site's number counts its element's sites in the structure's order. The gradients are calculated with harder PAW data than usual, which can change the gradients at elements other than Re by about a tenth.", "Spin–orbit coupling is left out, which can move the gradients at and beside Ce and Re. In our tests it moved some heavy elements' by next to nothing, and Bi's in Bi₂Se₃ by over half.", "The gradients are those of the magnetic state, whose order, uneven filling of the orbitals or slight distortion can give a site a gradient or an asymmetry that the structure's symmetry forbids. Where it makes a site's atoms differ, the largest is given. An NQR line leaves out the hyperfine field of that order, which would split it.", "The remaining notes are on the crystal's structure and ground state.", "r²SCAN+U can choose the wrong magnetic order, or give one to a crystal that really has none."], "caution": "Some of these results are doubtful; see the notes after them.", "values": {"sites": {"Ce1": {"Vzz_1e21_V_per_m2": null}, "Ce2": {"Vzz_1e21_V_per_m2": null}, "Re": {"Vzz_1e21_V_per_m2": 53.8, "asymmetry": 0.83, "Vzz_axis": "towards a neighbouring Ce", "isotope": "187Re", "quadrupole_coupling_size_MHz": 2525, "highest_NQR_line_MHz": 687}, "Br1": {"Vzz_1e21_V_per_m2": -9.3, "asymmetry": 0.19, "isotope": "79Br", "quadrupole_coupling_size_MHz": 69.4, "highest_NQR_line_MHz": 34.9}, "Br2": {"Vzz_1e21_V_per_m2": 3.26, "asymmetry": 0.11, "isotope": "79Br", "quadrupole_coupling_size_MHz": 24.3, "highest_NQR_line_MHz": 12.2}, "Br3": {"Vzz_1e21_V_per_m2": -2.54, "asymmetry": 0.67, "isotope": "79Br", "quadrupole_coupling_size_MHz": 19.0, "highest_NQR_line_MHz": 10.2}}}, "structure": {"cell": {"a": 18.683, "b": 4.275, "c": 9.052, "beta": 106.24}, "sites": [["Ce", "4i", 0.1449, 0, 0.08], ["Ce", "4i", 0.4964, 0, 0.7674], ["Re", "2a", 0, 0, 0], ["Br", "2c", 0, 0, 0.5], ["Br", "4i", 0.3311, 0, 0.1507], ["Br", "4i", 0.3277, 0, 0.67]], "relaxed_in": "r²SCAN+U (U = 1 eV on Ce)", "starting_structure": "a calculated one from the Alexandria database"}, "ground_state": {"method": "r²SCAN+U", "program": "dft", "energy_above_hull_meV_per_atom": 0, "magnetic_order": "ferromagnetic", "kind_of_order_is_decided_in_this_method": false}, "notes_on_the_results": {"notes": ["In 10²¹ V/m², Vzz comes out as +11.3 (asymmetry 0.04) at Ce1 and +6.99 (asymmetry 0.03) at Ce2. That isn't given as a value, since the f shell may be partly filled, and this calculation can't be relied on for which of its orbitals are filled.", "By Löwdin's projections, Re's d orbitals hold 6.27 electrons, and dxy + dx²−y² − (dxz + dyz)/2 − dz² is +0.10, with z along the axis of Vzz. These counts move charge from anions to cations, so they compare only between sites with like neighbours, and to about 0.03 electron. A positive imbalance makes Vzz more positive, but uneven p orbitals, which aren't counted, often outweigh it.", "At Br1, Br2 and Br3, a coarser mesh of k-points may change the gradient by up to a quarter, or by 0.04 × 10²¹ V/m² where it is small.", "Where the asymmetry is near 1, Vzz's sign and axis say little.", "The remaining notes are on the crystal's structure and ground state.", "The lowest calculated mixture of competing phases rests on the fitted energy of Ce, with which that metal's compounds are usually off by 0.1 eV for each of its atoms, and seldom by over 0.3. Alloys and other metal-rich compounds of Ce are left out in r²SCAN+U, and one of them might lower the mixture.", "The magnetic order is undecided, since the lowest states are too close to rank with confidence.", "An order of the f orbitals shifts atoms by up to 0.02 Å, which is averaged out in the structure that is given.", "The electrons with a U may settle in several states, and this is the lowest that a search found in this cell.", "The crystal comes out as a metal with its U, which suits insulators: a U favours moments, and an order of charges or orbitals that would open a gap can be missed."]}, "run_times": {"this_property": ["r²SCAN+U single point with electric field gradients, 2 runs (10 atoms, spin-polarised, 800 eV cutoff): 26 min (576 k-points) and 42 min (1,216 k-points) on 32 vCPUs (Intel Xeon).", "r²SCAN+U single point, with its SCF unconverged (10 atoms, 360 k-points, spin-polarised): 12 min on 16 vCPUs (Intel Xeon).", "r²SCAN+U single point (10 atoms, 360 k-points, spin-polarised): 50 min on 32 vCPUs (Intel Xeon).", "Together these used 66 vCPU-hours."]}}